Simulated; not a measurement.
{"step": "AlBrI* → AlI* + Br*", "face": "Al₃Ta(110)", "about": "Part of a network of reactions for the thermal atomic layer deposition of Al3Ta on itself. The slab was cut from the crystal at rev-vdW-DF2's lattice (a = 3.846, c = 8.550 Å), and is 8.1 Å thick, with its lowest 57% of atoms held and Al outermost. In rev-vdW-DF2 it had the lowest surface energy of 23 endings of 9 low-index faces that aren't polar, each in its smallest cell, at chemical potentials midway between those of the film's equilibria with its two neighbouring solids. In rev-vdW-DF2's tests of this slab with Cl, CO and an adatom, a finer k-mesh than the energies' moved an energy of adsorption by up to 0.01 eV (0.7%), a wider cell (where the site was the same) by 0.01 eV (0.6%), and more held layers by 0.04 eV (2.3%), where the percentages are of those energies' mean size.", "method": "Plane-wave PAW DFT in our DFT code. rev-vdW-DF2 made the structures and vibrations, from starts that learned potentials proposed, and r²SCAN+rVV10, optB88-vdW and RPBE are single points on those structures. optB88-vdW is close kin to rev-vdW-DF2, so their agreement shows little, and RPBE has no dispersion, so it binds large fragments too weakly. A star marks what is adsorbed. Each fragment is alone in its cell on a clean face, where a film that grows is crowded and rough. Energies are electronic, with no zero-point energy unless they say so. The slab is Al66Ta18, with its lowest 48 atoms held, in a cell of 1.40 nm² by 25 Å, with a dipole correction. Its k-mesh is 2×2 shifted for structures and 3×3 for energies, which are extrapolated from a Gaussian smearing of 0.2 eV. Each energy had a search for lower electronic states. rev-vdW-DF2's also tested for a magnet, and the other methods have spin only where it found one. Wavenumbers are with the slab held still, so by the reduced mass the stretch of a bond to one of its atoms is too low, by up to about half where that atom is much the lighter. Reactants and products are each at their lowest found, and apart, from runs that aren't among those timed here. Atoms count as bonded within 1.22 times the sum of their covalent radii plus 0.1 Å, and hollows of different stacking aren't told apart.", "search": "The learned potential PET-MAD began 18 scans and 40 guesses with the bonds half made, and refined the lowest, which it also tried at 24 other places. Another learned potential climbed from 32 copies of the lowest tops. DFT tried 4 of the lowest paths, and a lower one may exist. Moves between sites and conformers are taken to be faster than the step. One calculator jumped between all these structures, which is the likely cause of any warning on its trajectory's energy.", "known_errors": ["Against 15 barriers of small molecules on Ru, Rh, Ir and NiAl, derived from measurements (three are those of functionals that match molecular beams, one of them RPBE), the mean absolute error was 0.41 eV (46% of the mean size) in rev-vdW-DF2, 0.50 (55%) in r²SCAN+rVV10, 0.35 (39%) in optB88-vdW and 0.16 (18%) in RPBE. On average rev-vdW-DF2 put the 7 from the gas 0.56 eV (77%) too low, the 5 splittings on the surface 0.29 eV (31%) too low and the 3 recombinations 0.28 eV (22%) too high. In rev-vdW-DF2, 29 differences between them of over 0.2 eV (0.87 on average) were 58% off, and 86% had the right sign. So rev-vdW-DF2 missed our pass mark (0.2 eV and 25%, with differences under 50% off and 85% right in sign). RPBE met it. Trends between faces are barely tested. No measured case had a halogen, a precursor or a large ligand, or was on Mo or a silicide.", "In all 26 whole reactions that were checked against tabulated enthalpies (of metal halides, carbonyls and RuO₄), all four methods put the way from the gaseous precursor to the film too far uphill, by a mean 1.6 to 1.9 eV a molecule (47% to 57% of the mean size). Their spread doesn't show this error, and how it's shared among the steps is unknown.", "A random 162 steps were searched again on PET-MAD alone, about three times as hard and from another seed. In rev-vdW-DF2 its top was over 0.1 eV lower (about 14% of a typical barrier) in 24, and that much higher in 11. Only 10 of the lower ones were converged saddles that lead to the products, and those were at most 0.5 eV lower.", "As a test of the program alone, VASP made r²SCAN+rVV10 single points on the same structures for 1099 steps of smaller fragments without spin. Its barriers differed from our DFT code's by a mean 0.004 eV (0.6% of their mean size), and by at most 0.03."], "outcome": "The top is a saddle that was converged on DFT's forces, with a negative curvature along its mode. DFT relaxations from its two sides gave the structures before and after it. Those could stop at 0.05 eV/Å, so either may be a shelf and no true minimum.", "top_above_the_reactants_eV": {"rev-vdW-DF2": 0.42, "r²SCAN+rVV10": 0.53, "optB88-vdW": 0.41, "RPBE": 0.45, "range": "0.12 eV, 27% of their mean size (0.12 eV without RPBE)"}, "reaction_energy_eV": {"rev-vdW-DF2": 0.42, "r²SCAN+rVV10": 0.58, "optB88-vdW": 0.39, "RPBE": 0.42, "range": "0.19 eV, 42% of their mean size (0.19 eV without RPBE)", "signs": "agree"}, "rates": {"about": "By transition-state theory, at kT/h over the highest in free energy of the top and the two sides, with no tunnelling, diffusion or count of equivalent paths. Where two fragments meet, a constant is per site, and is to be multiplied by both coverages. The adsorbate's atoms vibrate harmonically on a rigid slab, with imaginary modes and those under 50 cm⁻¹ raised to that, which understates the entropy of what is loosely bound.", "°C": [200, 300, 400], "forward": {"rev-vdW-DF2_zero_point_change_to_the_top_eV": -0.01, "rev-vdW-DF2_prefactor_over_the_top_at_300_°C_per_s": "1.8e+12", "log10_rate_constant_per_s": {"rev-vdW-DF2": [7.8, 8.6, 9.2], "r²SCAN+rVV10": [6.7, 7.7, 8.4], "optB88-vdW": [8.0, 8.7, 9.3], "RPBE": [7.6, 8.4, 9.0], "range": [1.3, 1.0, 0.9], "range_without_RPBE": [1.3, 1.0, 0.9]}}, "backward": {"rev-vdW-DF2_zero_point_change_to_the_top_eV": -0.01, "rev-vdW-DF2_prefactor_over_the_top_at_300_°C_per_s": "2.0e+12", "log10_rate_constant_per_s": {"rev-vdW-DF2": [12.4, 12.4, 12.4], "r²SCAN+rVV10": [12.9, 12.8, 12.7], "optB88-vdW": [12.2, 12.2, 12.2], "RPBE": [12.1, 12.2, 12.2], "range": [0.8, 0.6, 0.5], "range_without_RPBE": [0.7, 0.6, 0.5]}}}, "in_rev-vdW-DF2": {"apart": {"AlBrI*": "Al to 4 Al and 1 Ta; Br to 1 Al; I to 1 Al", "AlI*": "Al to 4 Al and 1 Ta; I to 1 Al", "Br*": "Br to 2 Al"}, "along_the_path": {"before": {"eV_against_the_top_on_the_structures_mesh": -0.46, "parting_Al1–Br2_Å": 2.4, "bonded": "Al to 4 Al and 1 Ta; Br to 1 Al; I to 1 Al"}, "top": {"eV_against_the_top_on_the_structures_mesh": 0.0, "parting_Al1–Br2_Å": 3.35, "bonded": "Al to 4 Al and 1 Ta; Br to 2 Al; I to 1 Al"}, "after": {"eV_against_the_top_on_the_structures_mesh": -0.03, "parting_Al1–Br2_Å": 3.86, "bonded": "Al to 4 Al and 1 Ta; Br to 2 Al; I to 1 Al"}}, "at_the_top": {"bonds_to_the_slab_Å": {"Al1–Al(s)": [2.52, 2.83, 2.9, 3.15], "Al1–Ta(s)": [2.63], "Br2–Al(s)": [2.51, 2.89], "I3–Al(s)": [3.15]}, "own_bonds_Å": {"Al1–I3": 2.6}, "bader_charge_e": "not given, as its basins were doubtful", "work_function_eV": {"clean": 4.01, "with_it": 4.4}, "d_band_centre_of_the_bonded_atoms_when_clean_eV": 0.47, "largest_move_of_a_slab_atom_Å": 0.46, "wavenumbers_cm-1": "46i 23 27 45 86 125 146 224 359", "structure_Å": "Al1 0.00 0.00 1.23; Br2 -2.86 1.36 2.33; I3 0.60 -1.74 3.06; Ta(s) -0.56 -0.38 -1.31; Al(s) 2.17 -0.26 -1.05; Al(s) -1.82 1.85 0.09; Al(s) 0.84 -2.50 0.02; Al(s) 0.95 2.14 0.30; Al(s) -4.58 1.83 0.06"}}, "notes": ["In r²SCAN+rVV10 the top lies below the reactants or the products, so the barrier is only the rise to the higher of those."], "notes_on_the_results": {"doubts": ["AlI* moves an atom of the slab by 0.86 Å, so it doesn't simply lie on the face as that was cut."]}, "run_times": ["a search for a fragment's poses with the learned potential PET-MAD (87 atoms): 167 s on 16 vCPUs (AMD EPYC).", "a search for a step's saddles with the learned potential PET-MAD (87 atoms): 453 s on 16 vCPUs (AMD EPYC).", "rev-vdW-DF2 search for a saddle and its ends in our DFT code, with the learned potential PET-MAD choosing the steps, 2 runs (87 atoms): 371 to 629 s each on 16 vCPUs (AMD EPYC, Intel Xeon).", "rev-vdW-DF2 relaxation of a slab in our DFT code (84 atoms): 35 s on 16 vCPUs (AMD EPYC).", "rev-vdW-DF2 single point on a slab in our DFT code, with a search for lower electronic states, 3 runs (84 to 87 atoms): 18 to 349 s each on 16 vCPUs (AMD EPYC, Intel Xeon).", "r²SCAN+rVV10 single point on a slab in our DFT code, with a search for lower electronic states, 2 runs (84 to 87 atoms): 126 to 297 s each on 16 vCPUs (AMD EPYC, Intel Xeon).", "optB88-vdW single point on a slab in our DFT code, with a search for lower electronic states, 2 runs (84 to 87 atoms): 29 to 153 s each on 16 vCPUs (AMD EPYC, Intel Xeon).", "RPBE single point on a slab in our DFT code, with a search for lower electronic states, 2 runs (84 to 87 atoms): 28 to 40 s each on 16 vCPUs (AMD EPYC).", "searches for saddles and their ends with a learned potential, and not DFT (87 atoms): 7 s on one shared H100.", "rev-vdW-DF2 force constants of an adsorbate by finite differences in our DFT code (87 atoms): 527 s on 16 vCPUs (Intel Xeon)."]}